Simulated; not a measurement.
{"formula": "Hf3Fe2Ga4", "space_group": "C2/m", "property": "relaxed structure and formation energy", "method": {"name": "r²SCAN", "program": "dft", "known_error": "On magnetic metals in our tests, it missed measured formation enthalpies by 0.08 eV per atom and volumes by 2% on average. Its competing phases and elements may have used any of our builds. Put on one zero, their energies agreed within 0.13 meV per atom in nine of ten, but about one magnetic run in fifty ended in another state."}, "notes": ["A learned potential took the relaxation's first steps, and DFT finished it. No distortion of lower symmetry was looked for, except any that an order of spins or orbitals brings, so the crystal may be unstable against one.", "The values with spin–orbit coupling rest on a further run, with no atom moved and the spins started along c. All the others leave it out.", "The hull is built from a list of measured and predicted phases of these elements, in the same method. Most of those were relaxed by a learned potential and then loosely by DFT, which in a few left the potential's cell as it was.", "In our tests the cohesive energies of 22 transition metals missed by 0.4 eV per atom on average, and a compound carries its elements' errors in proportion.", "The states at the Fermi level are averaged over about 0.1 eV.", "A label such as Hf1 counts that element's sites, in the structure's order.", "The formation energy is relative to hcp Hf, ferromagnetic bcc Fe and α-Ga.", "Our list of phases has no other structure of this formula, so none was compared.", "r²SCAN puts the magnetic metals Cr, Fe and Co too low in energy beside many of their compounds, so one that has been made can seem unstable, most of all where that element is among its competing phases. In our tests, the formation energies of CoSb, Co₂P, Zr₂Co, HfCo₂, FeGe, FeSi and Cr₃Si lay about 0.1 to 0.2 eV per atom above measured ones, but those of Pt's alloys with Cr or Fe (CrPt₃, FePt, FePt₃ and Fe₃Pt) lay about as far below.", "r²SCAN can give a metal moments that are too large, or that the real one lacks, and can choose the wrong order."], "caution": "Some of these results are doubtful; see the notes after them.", "structure": {"cell": {"a": 9.829, "b": 4.229, "c": 7.981, "beta": 116.85}, "sites": [["Hf", "2a", 0, 0, 0], ["Hf", "4i", 0.3424, 0, 0.3247], ["Fe", "4i", 0.3495, 0, 0.6802], ["Ga", "4i", 0.0709, 0, 0.3961], ["Ga", "4i", 0.2921, 0, 0.9458]], "relaxed_in": "r²SCAN", "before_relaxation": {"source": "a calculated one from the Alexandria database", "space_group": "C2/m", "cell": {"a": 9.963, "b": 4.13, "c": 7.819, "beta": 112.97}, "sites": [["Hf", "2a", 0, 0, 0], ["Hf", "4i", 0.3513, 0, 0.3239], ["Fe", "4i", 0.3224, 0, 0.6465], ["Ga", "4i", 0.0728, 0, 0.3896], ["Ga", "4i", 0.2884, 0, 0.9329]]}}, "values": {"formation_energy_eV_per_atom": -0.391, "energy_above_hull_meV_per_atom": 63, "cohesive_energy_eV_per_atom": 4.81, "band_gap_eV": 0.0, "states_at_fermi_level_per_eV_per_atom": 0.39, "unenhanced_sommerfeld_coefficient_mJ_per_K2_per_mol_of_atoms": 0.92, "density_g_per_cm3": 10.39, "volume_Å3_per_atom": 16.44, "magnetic_order": "antiferromagnetic", "kind_of_order_is_decided_in_this_method": true, "net_moment_μB_per_formula_unit": 0.0, "formation_energy_with_spin_orbit_eV_per_atom": -0.392, "band_gap_with_spin_orbit_eV": 0.0, "states_at_fermi_level_with_spin_orbit_per_eV_per_atom": 0.39, "dimensions_of_bonding": 3, "is_polar": false, "nearest_neighbours_Å": {"Fe–Ga": 2.43, "Hf–Fe": 2.81, "Hf–Ga": 2.83}, "neighbours": {"Hf1": "8 Ga (4 at 2.83, 2 at 2.91 and 2 at 3.09 Å), 4 Fe at 3.12 Å and 2 Hf at 3.19 Å", "Hf2": "4 Fe (1 at 2.81, 2 at 2.82 and 1 at 3.05 Å), 8 Ga at 2.84 to 2.97 Å and 2 Hf at 3.10 and 3.19 Å", "Fe": "4 Ga (3 at 2.43 and 1 at 2.65 Å) and 6 Hf at 2.81 to 3.12 Å", "Ga1": "3 Fe (2 at 2.43 and 1 at 2.65 Å), 1 Ga at 2.60 Å and 6 Hf (3 at 2.91, 2 at 2.95 and 1 at 2.97 Å)", "Ga2": "1 Fe at 2.43 Å, 2 Ga at 2.56 Å and 6 Hf at 2.83 to 3.09 Å"}, "shortest_distances_of_other_pairs_Å": {"Fe–Fe": 3.39}, "lowest_mixture_of_other_formulas": [{"formula": "HfGa", "space_group": "I4_1/amd", "share_of_atoms": 0.518, "formation_energy_eV_per_atom": -0.604, "structure_is_by_analogy": true}, {"formula": "Fe3Ga", "space_group": "Pm-3m", "share_of_atoms": 0.296, "formation_energy_eV_per_atom": -0.126, "structure_is_from": "the Materials Project"}, {"formula": "Hf2Ga3", "space_group": "Fdd2", "share_of_atoms": 0.185, "formation_energy_eV_per_atom": -0.561, "structure_is_from": "the Materials Project"}], "energy_above_that_mixture_meV_per_atom": 63}, "notes_on_the_results": {"notes": ["The HfGa in the mixture lies 29 meV per atom below a measured form, which is in space group Pbcm (COD 1522450).", "A non-collinear magnetic order, of which none was calculated, is likely to be lower.", "In its magnetic order, a distortion strains the crystal by up to 0.3%, which is averaged out in the structure that is given."]}, "run_times": {"relaxation_and_ground_state": ["The learned potential PET-OMat, first guess at the structure, which DFT may not use (9 atoms): 7 s on 4 vCPUs (Intel Xeon).", "r²SCAN single point, 2 runs (9 atoms): 13 s (240 k-points, light settings) and 18 s (72 k-points, spin-polarised) on 4 vCPUs.", "r²SCAN single point, 20 runs (spin-polarised): from 9 s (9 atoms, 240 k-points, light settings) to 52 s (18 atoms, 315 k-points) on 16 vCPUs, summing to 7.5 min.", "r²SCAN relaxation, 4 runs (spin-polarised): from 20 s (9 atoms, 288 k-points, 3 steps) to 80 s (18 atoms, 140 k-points, 6 steps) on 16 vCPUs (AMD EPYC), summing to 3.5 min.", "r²SCAN single point with band energies (18 atoms, 315 k-points, bands at 427 k-points, spin-polarised): 2.5 min on 16 vCPUs (AMD EPYC).", "r²SCAN single point with density of states (18 atoms, 72 k-points, 576-point k-mesh for the density of states, spin-polarised): 31 s on 16 vCPUs (AMD EPYC).", "r²SCAN+SOC single point with density of states (18 atoms, 72 k-points, 576-point k-mesh for the density of states): 5.8 min on 16 vCPUs (AMD EPYC).", "Together these used 5.3 vCPU-hours."]}}